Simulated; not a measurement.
{"formula": "RbF3", "space_group": "P2_12_12_1", "property": "effective masses", "method": {"name": "r²SCAN without spin–orbit coupling or phonons, as the bare bands' conductivity masses, averaged over each edge's carriers at 300 K", "program": "The DFT code and BoltzTraP2 26.3.1"}, "notes": ["A carrier's mass is the harmonic mean over directions.", "The distance to the next band is the least at one k-point, among the states within 0.1 eV of the edge.", "A density-of-states mass gives the effective density of states at 300 K, and can lie under the conductivity mass where a band isn't parabolic.", "Values are capped at 50 mₑ. A heavier mass is only rough, and the interpolation's noise can make it far too light.", "Coordinates of k are in the reciprocal axes of the conventional cell.", "The remaining notes are on the crystal's structure and ground state.", "DFT overbinds the F₃⁻ ion. In our test of the free ion, F⁻ and F₂ bind by 1.03 eV in CCSD(T), but by 1.76 in r²SCAN and 1.24 in HSE06. So a crystal that holds it can seem more stable than it is, by about that difference for each ion. In our tests on three salts of Br₃⁻ and I₃⁻, which are measured from the solid halogens, r²SCAN and HSE06 differed by under 0.1 eV, against 0.6 to 0.7 for those of F₃⁻.", "The gap of a halide in r²SCAN is typically 25 to 35% too narrow, by our tests."], "caution": "Some of these results are doubtful; see the notes after them.", "values": {"electron_mass_mₑ": 28, "electron_masses_by_direction_mₑ": {"along a": 18, "along b": 25, "along c": "over 50"}, "electron_density_of_states_mass_mₑ": 29, "effective_density_of_conduction_states_at_300_K_per_cm3": 3.9e+21, "conduction_bottom_at": "zone-boundary point k = (0, 0.5, 0)", "distance_to_the_next_conduction_band_eV": 0.0, "hole_mass_mₑ": 25, "hole_masses_by_direction_mₑ": {"along b": 11, "along c": "over 50", "along a": "over 50"}, "hole_density_of_states_mass_mₑ": 19, "effective_density_of_valence_states_at_300_K_per_cm3": 2.1e+21, "valence_top_at": "Γ", "distance_to_the_next_valence_band_eV": 0.0}, "structure": {"cell": {"a": 4.354, "b": 6.979, "c": 9.505}, "sites": [["Rb", "4a", 0.0773, -0.0115, 0.1277], ["F", "4a", 0.0556, 0.5812, 0.0696], ["F", "4a", 0.0587, 0.2556, 0.804], ["F", "4a", 0.1919, 0.591, 0.6329]], "relaxed_in": "r²SCAN", "starting_structure": "a calculated one from the Materials Project"}, "ground_state": {"method": "r²SCAN", "program": "dft", "energy_above_hull_meV_per_atom": 0, "magnetic_order": "none"}, "notes_on_the_results": {"notes": ["Electrons, whose edge lies at the zone-boundary point k = (0, 0.5, 0): 18.1 mₑ along a, 24.7 along b and 100 along c, with a harmonic mean of 28.4. Their density-of-states mass, with all bands and valleys, is 29.0 mₑ. Two bands meet at the edge, to within 5 meV.", "Holes, whose edge lies at Γ: 10.7 mₑ along b, 50.0 along c and 140 along a, with a harmonic mean of 24.9. Their density-of-states mass, with all bands and valleys, is 18.9 mₑ. At the edge's own wavevector, the next band lies 0.07 eV lower. Among the states within 0.1 eV of the edge, that vertical distance falls to zero."], "on_the_method": {"known_error": "We have no test on bands as narrow as its electrons' and holes', whose masses depend strongly on the functional, and whose real carriers often hop as small polarons."}}, "run_times": {"this_property": ["r²SCAN single point with band energies, 4 runs (16 atoms, 36 k-points): from 12 s (bands at 45 k-points) to 50 s (bands at 320 k-points) on 16 vCPUs (Intel Xeon), summing to 2.0 min.", "BoltzTraP2, band interpolation and Boltzmann transport (16 atoms, 14 bands, 122 irreducible k-points): 7 s on 4 vCPUs (AMD EPYC).", "Together these used 33 vCPU-minutes."]}}